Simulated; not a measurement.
{"formula": "Ga5O7(OH)", "space_group": "P6_3mc", "property": "lattice thermal conductivity", "of": {"temperature_K": 300}, "method": {"name": "the phonons' Boltzmann equation with three-phonon, four-phonon and isotope scattering, and wave-like tunnelling between branches, on forces from r²SCAN", "program": "The DFT code, phono3py 4.13 and FourPhonon 1.3, with our own scripts for the force constants", "known_error": "In our test of r²SCAN near 300 K on 44 crystals that are bonded in three dimensions, it lay typically 13% above single crystals' measured values and 50% above polycrystals', and one in ten was off by a factor of 2. None of those was a metal or a magnet, or held hydrogen."}, "notes": ["The crystal is taken as perfectly ordered, and any mixing of its elements on one kind of site, as in a solid solution, would usually lower the conductivity, and greatly if their masses differ widely.", "The conductivity is a mean over directions, for the perfect lattice as it is at 0 K, whether or not that survives to this temperature.", "The force constants were fitted to the forces in 50 randomly displaced supercells, with Born charges found by perturbation theory with r²SCAN.", "The strongest bonds set the cubic forces' share, which says little of a loosely held atom.", "The carriers' medians are weighted by the heat that each mode carries, and that of the free path needn't be the product of the other two. These medians follow whichever modes still carry the heat, so more scattering can raise them.", "Branches are counted from the lowest at each wavevector.", "The phonons' mesh has 245 wavevectors, and a listed mode's share of the heat is that of all its equivalent wavevectors together. The modes nearest Γ also stand for the longer waves that the mesh misses, so their shares, and those of the lowest frequencies, depend on the mesh.", "Tunnelling between branches is in the conductivity, and is left out of the shares of the heat and of the medians.", "Hydrogen's zero-point motion is large, and its effect on the force constants is left out. In our test, r²SCAN gave LiH 1.5 times its measured conductivity, and NaH 3 times a pressed pellet's.", "An element's sites are numbered in the order in which the structure lists them.", "Wavevectors q are in the reciprocal axes of the conventional cell.", "The remaining notes are on the crystal's structure and ground state.", "The gap in r²SCAN is typically 20 to 30% too narrow, by our tests."], "structure": {"cell": {"a": 5.824, "c": 9.063}, "sites": [["Ga", "2b", "1/3", "2/3", 0], ["Ga", "2b", "1/3", "2/3", 0.3829], ["Ga", "6c", 0.1661, 0.8339, 0.6795], ["O", "2a", 0, 0, 0.0579], ["O", "2b", "1/3", "2/3", 0.7912], ["O", "6c", 0.165, 0.835, 0.2826], ["O", "6c", 0.4849, 0.5151, 0.5433], ["H", "2a", 0, 0, 0.4502]], "relaxed_in": "r²SCAN", "starting_structure": "a calculated one from the Materials Cloud three-dimensional crystals database, as copied in the data set Massive Atomic Diversity"}, "values": {"conductivity_W_per_m_K": 6.7, "conductivity_by_axis_W_per_m_K": {"a": 7.1, "b": 7.1, "c": 5.8}, "isotopically_pure_conductivity_W_per_m_K": 6.7, "conductivity_in_100_nm_grains_W_per_m_K": 4.5, "conductivity_by_axis_within_one_100_nm_grain_W_per_m_K": {"a": 4.9, "b": 4.9, "c": 3.6}, "frequency_below_which_heat_is_carried_in_100_nm_grains_cm-1": {"50%": 85, "90%": 213}, "percent_of_heat_by_the_lowest_three_branches_in_100_nm_grains": 62, "lattice_thermal_diffusivity_mm2_per_s": 2.2, "isochoric_heat_capacity_MJ_per_m3_K": 3.08, "heat_carriers": {"median_free_path_nm": 41, "median_speed_km_per_s": 3.9, "median_lifetime_ps": 8.5, "percent_of_heat_capacity_that_carries_half_the_heat": 0.55}, "frequency_below_which_heat_is_carried_cm-1": {"50%": 72, "90%": 188}, "percent_of_heat_by_frequency_cm-1": {"0 to 50": 21, "50 to 75": 33, "75 to 100": 16, "100 to 125": 11, "125 to 150": 5, "150 to 175": 2, "175 to 200": 4, "200 to 225": 2, "225 to 250": 1, "over 250": 5}, "percent_of_heat_by_branch": {"1": 14, "2": 31, "3": 28, "4": 5, "5": 6, "6": 0, "7 to 84": 15}, "modes_that_carry_the_most_heat": [{"branch": 3, "at": "q = (1/7, 0, 0)", "equivalent_wavevectors": 6, "frequency_cm-1": 73, "speed_km_per_s": 7.5, "lifetime_ps": 19, "percent_of_heat": 12.6}, {"branch": 2, "at": "q = (1/7, 0, 1/5)", "equivalent_wavevectors": 12, "frequency_cm-1": 49, "speed_km_per_s": 4.2, "lifetime_ps": 23, "percent_of_heat": 7.9}, {"branch": 3, "at": "q = (0, 0, 1/5)", "equivalent_wavevectors": 2, "frequency_cm-1": 52, "speed_km_per_s": 6.9, "lifetime_ps": 46, "percent_of_heat": 7.1}, {"branch": 2, "at": "q = (1/7, 0, 0)", "equivalent_wavevectors": 6, "frequency_cm-1": 38, "speed_km_per_s": 4.0, "lifetime_ps": 34, "percent_of_heat": 6.6}, {"branch": 3, "at": "q = (1/7, 0, 1/5)", "equivalent_wavevectors": 12, "frequency_cm-1": 82, "speed_km_per_s": 6.7, "lifetime_ps": 6.6, "percent_of_heat": 5.7}, {"branch": 1, "at": "q = (1/7, 0, 1/5)", "equivalent_wavevectors": 12, "frequency_cm-1": 44, "speed_km_per_s": 3.7, "lifetime_ps": 13, "percent_of_heat": 3.7}, {"branch": 2, "at": "q = (1/7, 0, 2/5)", "equivalent_wavevectors": 12, "frequency_cm-1": 71, "speed_km_per_s": 4.1, "lifetime_ps": 14, "percent_of_heat": 3.5}, {"branch": 2, "at": "q = (1/7, 1/7, 1/5)", "equivalent_wavevectors": 12, "frequency_cm-1": 71, "speed_km_per_s": 3.9, "lifetime_ps": 9.4, "percent_of_heat": 2.3}], "heat_capacity_weighted_anharmonic_linewidth_percent_of_frequency": 3.0, "cubic_forces_at_classical_thermal_displacements_percent_of_harmonic": 15, "four_phonon_percent_of_heat_carrying_phonons_scattering": 11, "tunnelling_percent_of_conductivity": 9}, "ground_state": {"method": "r²SCAN", "program": "dft", "energy_above_hull_meV_per_atom": 10, "magnetic_order": "none"}, "notes_on_the_results": {"notes": ["The conductivity would be 12% higher without four-phonon scattering, and unchanged in the relaxation-time approximation.", "Our own correction for the longest sound waves, which phono3py's mesh samples poorly, gives 17% of the conductivity.", "The grains' walls are taken to scatter every phonon. The conductivity in grains includes 0.61 W/(m K) of tunnelling, which was calculated again with the walls' scattering added to the modes' widths. The values by axis within one grain include tunnelling.", "Tunnelling isn't calculated again for the mean values without four-phonon scattering and with one isotope of each element, but is held at 0.61 W/(m K).", "By the fitted force constants, the lowest optical mode at Γ is 87 cm⁻¹, moving the atoms mostly perpendicular to c, with 76% of its kinetic energy on Ga (58% on Ga3 and 14% on Ga2) and 24% on O (14% on O3); and the lowest mode of the waves that double the cell, at A, is 54 cm⁻¹, moving the atoms mostly perpendicular to c, with 74% of its kinetic energy on Ga (47% on Ga3 and 16% on Ga2) and 25% on O (12% on O3). A mode can be low because its atoms are heavy, so these shares needn't show which atom is held most loosely.", "A separate calculation of its harmonic spectrum, by frozen waves, found no imaginary mode at its own wavevectors."]}, "run_times": {"this_property": ["Drawing of randomly displaced supercells: 2 s on 4 vCPUs (AMD EPYC).", "r²SCAN single point, 54 runs: from 9 s (84 atoms, 6 k-points) to 32 s (140 atoms, 6 k-points) on 16 vCPUs, summing to 17 min.", "r²SCAN DFPT permittivity and Born charges with their ground state (28 atoms, 48 k-points, further k-points of its own for the field's response): 23 s on 16 vCPUs (AMD EPYC).", "phono3py and FourPhonon, phonon Boltzmann transport with three-phonon scattering and randomly sampled four-phonon processes, after a fit of force constants to given forces (28 atoms, 245 three-phonon q-points): 2.9 min on 16 vCPUs (Intel Xeon).", "Together these used 5.3 vCPU-hours."]}}